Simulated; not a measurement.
{"formula": "KCe2Br8", "space_group": "P-1", "property": "magnetic ground state among collinear orders", "method": {"name": "r²SCAN+U (U = 1 eV on Ce)", "program": "dft", "known_error": "On oxides and halides of Ce and uranium we have tested it on only two measured magnets, which are too few to give its error."}, "notes": ["The moments are spins alone, and a site's is that within a sphere whose radius is about 0.4 of its atom's shortest bond.", "A label such as Br1 counts that element's sites, in the structure's order.", "The polarisation is averaged over about 0.1 eV."], "caution": "Some of these results are doubtful; see the notes after them.", "values": {"magnetic_order": "ferromagnetic", "kind_of_order_is_decided_in_this_method": false, "net_moment_μB_per_formula_unit": 1.0, "magnetisation_T": 0.034, "site_moments_μB": {"Ce": 0.7, "Br1": -0.05, "Br2": -0.06, "Br4": -0.04, "Br3": -0.05}, "spin_polarisation_at_fermi_level_percent": 100, "whole_band_gap_of_the_insulating_spin_eV": 2.02, "list_of_orders": [{"order": "parallel spins", "energy_meV_per_magnetic_atom": 0}, {"order": "spins opposed in none of the Ce–Ce pairs at 4.82 Å, none at 4.94 Å, all at 5.87 Å and all at 7.02 Å", "energy_meV_per_magnetic_atom": 1.4}, {"order": "spins opposed in half of the Ce–Ce pairs at 4.82 Å, none at 4.94 Å, all at 5.87 Å and all at 7.02 Å", "energy_meV_per_magnetic_atom": 1.6}, {"order": "spins opposed in half of the Ce–Ce pairs at 4.82 Å, none at 4.94 Å, none at 5.87 Å and none at 7.02 Å", "energy_meV_per_magnetic_atom": 2.2}]}, "structure": {"cell": {"a": 5.875, "b": 7.557, "c": 8.445, "alpha": 111.03, "beta": 93.41, "gamma": 96.68}, "sites": [["K", "1a", 0, 0, 0], ["Ce", "2i", 0.4962, 0.6729, 0.3096], ["Br", "2i", 0.0166, 0.6949, 0.2143], ["Br", "2i", 0.2229, 0.3772, 0.416], ["Br", "2i", 0.3362, 0.9285, 0.6357], ["Br", "2i", 0.4829, 0.7096, 0.9557]], "relaxed_in": "r²SCAN+U (U = 1 eV on Ce)", "starting_structure": "a calculated one from the Alexandria database"}, "ground_state": {"method": "r²SCAN+U", "program": "dft", "energy_above_hull_meV_per_atom": 53}, "notes_on_the_results": {"notes": ["By their coarse meshes of k-points, the list's energies can be several meV off.", "The crystal's relaxation moved far from the starting structure.", "The crystal's relaxation began in space group C2/m with 11 atoms in the primitive cell, and didn't keep that symmetry.", "The magnetic order is undecided, since the lowest states are too close to rank with confidence. One of them has opposed spins and no net moment, and the values are for another. The pairs that Br bridges at over 140° are Ce–Br–Ce at 5.87 Å (147°).", "This is the lowest state found from 22 collinear starts. The list's distances and energies, per Ce, are from rougher runs with fewer k-points, on the structure relaxed from parallel spins. With the full k-points, and relaxed only where that promised a gain, the best other state lies 2.5 meV per Ce higher. The list leaves out further states, from +2.8 up.", "The electrons with a U may settle in several states, and this is the lowest that a search found in this cell. The orbitals with a U have less symmetry than the starting structure, and the atoms were free to follow. An order of f orbitals can distort a crystal far more here than it really does. The moment on Ce is the spin alone, without the orbital moment, which opposes the spin and is usually larger. A run that starts from free atoms' orbitals, with high parallel spins, ends instead in another metallic state. That lies 2 meV per atom above the lowest state that a search of the orbitals finds, with both on a starting guess that a learned potential had relaxed and DFT hadn't.", "The ground state's Fermi level lies about 0.1 eV below a gap of about 1.1 eV, with 1 hole between them for every 11 atoms. It is a half-metal, with its gap in the minority spin.", "The crystal comes out as a metal with its U, which suits insulators: a U favours moments, and an order of charges or orbitals that would open a gap can be missed."]}}